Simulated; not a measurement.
{"formula": "CuMnCr4S8", "space_group": "F-43m", "property": "electric field gradients and quadrupole couplings", "method": {"name": "r²SCAN", "program": "dft", "known_error": "In our tests on 74 crystals, none a known magnet or with a U, 83 quadrupole couplings lay typically 10% from the measured ones, but small ones can be far off, and in four salts with nearly degenerate d orbitals Fe's Mössbauer splittings were mostly 1.6 to 3 times too large."}, "notes": ["The gradients are for atoms at rest. Vzz is the tensor's principal value of largest size. A coupling is the size of eQVzz/h, for the isotope's tabulated quadrupole moment Q (Stone, IAEA, INDC(NDS)-0833, 2021). A site's number counts its element's sites in the structure's order.", "The gradients are those of the magnetic state, whose order, uneven filling of the orbitals or slight distortion can give a site a gradient or an asymmetry that the structure's symmetry forbids. Where it makes a site's atoms differ, the largest is given. An NQR line leaves out the hyperfine field of that order, which would split it.", "The remaining notes are on the crystal's structure and ground state.", "Without a U, r²SCAN can turn an insulating sulfide or selenide with moments into a metal, as r²SCAN did GaV₄S₈ in our tests, though most such metals had no gap in HSE06 either.", "r²SCAN can give a metal moments that are too large, or that the real one lacks, and can choose the wrong order."], "caution": "Some of these results are doubtful; see the notes after them.", "values": {"sites": {"Cu": {"Vzz_1e21_V_per_m2": 0.0}, "Mn": {"Vzz_1e21_V_per_m2": 0.0}, "Cr": {"Vzz_1e21_V_per_m2": -0.79, "asymmetry": 0.0, "isotope": "53Cr", "quadrupole_coupling_size_MHz": 2.85, "highest_NQR_line_MHz": 1.43}, "S1": {"Vzz_1e21_V_per_m2": 0.78, "asymmetry": 0.0, "Vzz_axis": "along ⟨111⟩ (towards a neighbouring Mn)", "isotope": "33S", "quadrupole_coupling_size_MHz": 1.3, "highest_NQR_line_MHz": 0.651}, "S2": {"Vzz_1e21_V_per_m2": 1.51, "asymmetry": 0.0, "Vzz_axis": "along ⟨111⟩ (towards a neighbouring Cu)", "isotope": "33S", "quadrupole_coupling_size_MHz": 2.54, "highest_NQR_line_MHz": 1.27}}}, "structure": {"cell": {"a": 9.978}, "sites": [["Cu", "4a", 0, 0, 0], ["Mn", "4c", 0.25, 0.25, 0.25], ["Cr", "16e", 0.6271, 0.6271, 0.6271], ["S", "16e", 0.3854, 0.3854, 0.3854], ["S", "16e", 0.8673, 0.8673, 0.8673]], "relaxed_in": "r²SCAN", "starting_structure": "a calculated one, made by putting other elements into a structure from the Materials Project or the Crystallography Open Database and relaxing it with the learned potential PET-OMat"}, "ground_state": {"method": "r²SCAN", "program": "dft", "energy_above_hull_meV_per_atom": 5, "magnetic_order": "ferromagnetic"}, "notes_on_the_results": {"notes": ["By Löwdin's projections, S1's p orbital along the axis of Vzz holds 1.60 electrons, and the two across it 1.60 each on average; S2's p orbital along the axis of Vzz holds 1.59 electrons, and the two across it 1.58 each on average. These counts move charge from anions to cations, so they compare only between sites with like neighbours, and to about 0.03 electron. In our tests an imbalance of under 0.2 electron followed the gradient poorly.", "At Cr, a coarser mesh of k-points may change the gradient by up to a quarter, or by 0.04 × 10²¹ V/m² where it is small.", "The remaining notes are on the crystal's structure and ground state.", "The Mn ions lie on a symmetry axis and, by a rough count from the net moment, may have their d level partly filled, and no run started from a Jahn–Teller distortion that alternates from ion to ion. So r²SCAN could have missed a gap that needs such a distortion, or an order of the orbitals or charges.", "The ground state's Fermi level lies about 0.3 eV below a gap of about 0.9 eV, with 1 hole between them for every 14 atoms."]}, "run_times": {"this_property": ["r²SCAN single point with electric field gradients (14 atoms, 9×9×9 k-mesh, spin-polarised): 33 s on 16 vCPUs (AMD EPYC).", "r²SCAN single point with electric field gradients (14 atoms, 7×7×7 k-mesh, spin-polarised): 72 s on 4 vCPUs (AMD EPYC).", "r²SCAN single point (14 atoms, 8×8×8 k-mesh, spin-polarised): 35 s on 16 vCPUs (AMD EPYC).", "Together these used 23 vCPU-minutes."]}}